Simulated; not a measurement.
{"material": "Ag(111) on V₂O₅(001) (shcherbinaite structure)", "family": "metal films on oxides and halides", "design": {"metal": "Ag(111)", "substrate": "V2O5(001)"}, "interface": "Ag(111) on V₂O₅(001) (shcherbinaite structure)", "metal_structure": "fcc", "model": "A clean film on a clean face, at 0 K. It is strained to a common cell with at least six of its atoms to a layer, and never to a smaller one or a multiple of that, even where the two lattices match, so it usually meets the face at many different sites. The work of adhesion is the work to part them, or twice the metal's surface energy if that is less. The contact angle follows from it by the Young–Dupré equation.", "method": "r²SCAN+rVV10 with PAW at 450 eV, in the DFT code. The learned potential PET-MAD searched for the face's reconstruction and the film's placing, and DFT relaxed the lowest that it found, with the ceramic's lower half held and the film's outer layers rigid. There is no dipole correction. Each material's crystal and surface energy, and an insulator's band edges, were calculated once beforehand, and aren't among this design's timed runs.", "check_against_measurements": {"summary": "The work of adhesion was compared with published wetting, mostly read at second hand (Harding 1970, Ogino 1973, Li 1992, Gladkikh 2015, and others). Nearly all is of liquid drops, whose works were divided by 0.78, the median ratio of the liquids' measured tensions to the calculated surface energies. On 46 pairs, changes were 0.73 J/m² off, against 0.84 for predicting none, but changes of substrate alone were no better than predicting none, and Fe, Co and Ni on silica came out about 1 J/m² too low. So the least change is supported only for a change of metal. A single contact angle, fitted to all pairs, does better, at 0.60. Pairs that reacted in the laboratory were left out, though some are allowed here, such as Ti on MgO. The angle was not scored, and the height and the barrier are unchecked. Three pairs that were found later, on Y₂O₃ and BaTiO₃, were missed by 0.4 to 0.6 J/m², and leave those figures nearly as they are. Only 16 of the listed crystals were compared, so the rest are unchecked, as are films of Sb, Bi and compounds.", "properties": {"work of adhesion": {"bar": "missed, with an error in a change of 0.73 J/m² where at most 0.45 was allowed, and 73% of signs right where 80% were needed", "least_change_taken_as_resolved": "0.8 J/m²"}}, "failed": {"a work of adhesion's change between two substrates": "an error in a change of 0.68 J/m², against a bar of 0.45 and 0.60 for predicting no change"}}, "known_limit": "The work to part is the strained film's, while the metal's surface energy is the unstrained one. The contact angle, the cap on the work of adhesion and any interface energy therefore mix the two, and may be biased where the strain changes the film's area by over 5%, as it does in this cell. The size of that bias wasn't calculated.", "warnings": ["A barrier below about 1 eV may be no barrier at all, since r²SCAN's Fermi level stops near its own conduction edge, which lies up to 0.8 eV below HSE06's.", "There is no Hubbard U, and no spin unless the metal is a magnet, so electrons that pass to the oxide's cations are poorly described."], "work_of_adhesion_J_per_m2": 0.83, "work_to_part_J_per_m2": 0.83, "work_to_part_before_sides_relax_J_per_m2": 1.05, "work_to_part_by_PET_MAD_J_per_m2": 0.53, "given_back_as_sides_relax_J_per_m2": {"film": 0.02, "ceramic": 0.2}, "contact_angle_degrees": 109, "metal_surface_energy_J_per_m2": 1.24, "ceramic_surface_energy_mean_of_both_faces_J_per_m2": 0.26, "first_layer_above_highest_ceramic_atom_angstrom": 1.75, "first_layer_to_nearest_ceramic_atom": {"Ag–O": {"least_angstrom": 2.27, "mean_angstrom": 2.77, "film_atoms": 16, "film_atoms_near_the_least": 10, "near_means_within_angstrom": 0.35}, "Ag–V": {"least_angstrom": 3.72, "mean_angstrom": 3.99, "film_atoms": 16, "film_atoms_near_the_least": 11, "near_means_within_angstrom": 0.35}}, "in_the_top_angstrom_of_a_cell_of_the_bare_face": "2 O", "area_angstrom2": 122.6, "film_principal_strains": [0.0488, 0.0158], "angle_as_laid_between_film_shortest_in_plane_bond_and_face_shortest_repeat_degrees": 14.1, "k_mesh": [3, 2, 1], "electron_barrier_with_HSE06_edges_eV": 0.52, "ceramic_HSE06_gap_on_its_mesh_eV": 3.27, "barrier_range_over_the_middle_atoms_eV": 0.32, "barrier_definition": "The bulk's HSE06 conduction edge, lined up on the electrostatic potential at the slab's middle atoms, less the slab's r²SCAN+rVV10 Fermi level. The range is the span of those atoms' line-ups. That span is between single sites of a thin, relaxed slab, and isn't the mean's error. In 173 test designs the innermost atoms alone moved the mean by at most about 0.25 eV.", "bulk_HSE06_and_r2SCAN_edges_seconds_on_16_CPUs": 74, "crystals": ["V₂O₅ is indexed in Pmmn, with a = 3.537 Å, b = 11.553 Å, c = 4.222 Å, as DFT relaxed it. It started from the Crystallography Open Database's entry 2020756, which PET-MAD relaxed first."], "structure_relaxed_by_PET_MAD": {"cell_angstrom": [[-10.611, 0.0, 0.0], [-3.537, -11.553, 0.0], [0.0, 0.0, 28.177]], "elements": ["O", "O", "O", "O", "O", "O", "V", "V", "V", "V", "V", "V", "O", "O", "O", "O", "O", "O", "O", "O", "O", "O", "O", "O", "O", "O", "O", "O", "O", "O", "V", "V", "V", "V", "V", "V", "O", "O", "O", "O", "O", "O", "O", "O", "O", "O", "O", "O", "V", "V", "V", "V", "V", "V", "O", "O", "O", "O", "O", "O", "O", "O", "O", "O", "O", "O", "O", "O", "O", "O", "O", "O", "V", "V", "V", "V", "V", "V", "O", "O", "O", "O", "O", "O", "Ag", "Ag", "Ag", "Ag", "Ag", "Ag", "Ag", "Ag", "Ag", "Ag", "Ag", "Ag", "Ag", "Ag", "Ag", "Ag", "Ag", "Ag", "Ag", "Ag", "Ag", "Ag", "Ag", "Ag", "Ag", "Ag", "Ag", "Ag", "Ag", "Ag", "Ag", "Ag", "Ag", "Ag", "Ag", "Ag", "Ag", "Ag", "Ag", "Ag", "Ag", "Ag", "Ag", "Ag", "Ag", "Ag", "Ag", "Ag", "Ag", "Ag", "Ag", "Ag", "Ag", "Ag", "Ag", "Ag", "Ag", "Ag", "Ag", "Ag", "Ag", "Ag", "Ag", "Ag"], "positions_angstrom": [[-8.842, -4.045, 5.5], [-5.305, -4.045, 5.5], [-1.768, -4.045, 5.5], [-8.842, -7.507, 5.501], [-5.305, -7.507, 5.501], [-12.379, -7.507, 5.501], [-8.842, -4.052, 7.059], [-5.305, -4.052, 7.059], [-1.768, -4.052, 7.059], [-8.842, -7.499, 7.06], [-5.305, -7.499, 7.06], [-12.379, -7.499, 7.06], [-8.842, -5.776, 7.499], [-5.305, -5.776, 7.499], [-1.768, -5.776, 7.499], [-10.611, -7.916, 7.532], [-7.074, -7.916, 7.532], [-3.537, -7.916, 7.532], [-10.611, -3.635, 7.531], [-7.074, -3.635, 7.531], [-3.537, -3.635, 7.531], [-8.842, -9.503, 7.565], [-5.305, -9.503, 7.565], [-12.38, -9.503, 7.565], [-8.842, -2.049, 7.565], [-5.305, -2.049, 7.565], [-1.768, -2.049, 7.565], [-10.611, -11.553, 7.566], [-7.074, -11.553, 7.566], [-14.148, -11.553, 7.566], [-10.611, -1.709, 8.079], [-7.074, -1.709, 8.079], [-3.537, -1.709, 8.079], [-10.611, -9.843, 8.079], [-7.074, -9.843, 8.079], [-3.537, -9.843, 8.079], [-10.611, -1.695, 9.652], [-7.074, -1.695, 9.652], [-3.537, -1.695, 9.652], [-10.611, -9.858, 9.652], [-7.074, -9.858, 9.652], [-3.537, -9.858, 9.652], [-8.843, -4.081, 9.777], [-5.306, -4.081, 9.777], [-1.769, -4.081, 9.777], [-8.843, -7.472, 9.777], [-5.306, -7.472, 9.777], [-12.38, -7.472, 9.777], [-8.849, -4.067, 11.344], [-5.314, -4.067, 11.344], [-1.772, -4.066, 11.344], [-8.84, -7.479, 11.344], [-5.305, -7.48, 11.345], [-12.379, -7.481, 11.344], [-8.843, -5.774, 11.893], [-5.3, -5.776, 11.893], [-1.771, -5.775, 11.894], [-10.608, -7.818, 11.887], [-7.072, -7.817, 11.896], [-3.538, -7.825, 11.894], [-10.614, -3.729, 11.896], [-7.08, -3.735, 11.893], [-3.542, -3.732, 11.885], [-8.835, -9.444, 11.822], [-5.307, -9.446, 11.836], [-12.376, -9.44, 11.845], [-8.847, -2.102, 11.815], [-5.316, -2.107, 11.832], [-1.772, -2.107, 11.837], [-7.076, 0.01, 11.889], [-3.54, -0.006, 11.902], [-0.003, 0.007, 11.882], [-10.617, -1.718, 12.249], [-7.088, -1.719, 12.246], [-3.548, -1.732, 12.257], [-10.599, -9.818, 12.252], [-7.069, -9.828, 12.256], [-3.533, -9.824, 12.261], [-10.602, -1.691, 13.892], [-7.111, -1.709, 13.886], [-3.558, -1.742, 13.898], [-10.571, -9.819, 13.891], [-7.066, -9.84, 13.899], [-3.537, -9.857, 13.906], [-12.492, -5.691, 15.665], [-9.614, -5.004, 15.68], [-17.362, -4.289, 15.698], [-14.492, -3.596, 15.679], [-13.352, -8.472, 15.71], [-10.496, -7.79, 15.69], [-18.235, -7.08, 15.689], [-15.376, -6.373, 15.673], [-14.256, -11.479, 15.732], [-11.414, -10.772, 15.792], [-19.159, -9.985, 15.749], [-16.218, -9.214, 15.719], [-11.632, -2.897, 15.711], [-12.287, -13.69, 15.712], [-19.967, -12.913, 15.776], [-17.105, -12.139, 15.783], [-14.152, -5.202, 18.005], [-11.282, -4.489, 18.006], [-8.415, -3.765, 18.001], [-16.141, -3.052, 18.007], [-15.037, -8.082, 18.002], [-12.163, -7.374, 18.003], [-9.291, -6.659, 18.012], [-17.03, -5.929, 18.02], [-15.917, -10.966, 18.0], [-13.06, -10.257, 18.005], [-10.174, -9.529, 18.016], [-17.908, -8.808, 18.004], [-16.813, -13.882, 17.998], [-13.946, -13.152, 17.989], [-11.08, -12.444, 18.012], [-18.807, -11.696, 18.013], [-15.821, -4.724, 20.324], [-12.947, -4.002, 20.324], [-10.073, -3.28, 20.324], [-7.199, -2.558, 20.324], [-16.705, -7.612, 20.324], [-13.831, -6.89, 20.324], [-10.957, -6.168, 20.324], [-8.083, -5.446, 20.324], [-17.589, -10.501, 20.324], [-14.715, -9.779, 20.324], [-11.842, -9.056, 20.324], [-8.968, -8.334, 20.324], [-18.474, -13.389, 20.324], [-15.6, -12.667, 20.324], [-12.726, -11.945, 20.324], [-9.852, -11.223, 20.324], [-12.578, -5.687, 22.677], [-9.705, -4.965, 22.677], [-17.442, -4.243, 22.677], [-14.568, -3.521, 22.677], [-13.463, -8.575, 22.677], [-10.589, -7.853, 22.677], [-18.326, -7.131, 22.677], [-15.452, -6.409, 22.677], [-14.347, -11.463, 22.677], [-11.473, -10.741, 22.677], [-19.21, -10.019, 22.677], [-16.337, -9.297, 22.677], [-11.694, -2.798, 22.677], [-12.357, -13.63, 22.677], [-20.095, -12.908, 22.677], [-17.221, -12.186, 22.677]]}, "structure_relaxed_by_DFT": {"cell_angstrom": [[-10.611, 0.0, 0.0], [-3.537, -11.553, 0.0], [0.0, 0.0, 28.177]], "elements": ["O", "O", "O", "O", "O", "O", "V", "V", "V", "V", "V", "V", "O", "O", "O", "O", "O", "O", "O", "O", "O", "O", "O", "O", "O", "O", "O", "O", "O", "O", "V", "V", "V", "V", "V", "V", "O", "O", "O", "O", "O", "O", "O", "O", "O", "O", "O", "O", "V", "V", "V", "V", "V", "V", "O", "O", "O", "O", "O", "O", "O", "O", "O", "O", "O", "O", "O", "O", "O", "O", "O", "O", "V", "V", "V", "V", "V", "V", "O", "O", "O", "O", "O", "O", "Ag", "Ag", "Ag", "Ag", "Ag", "Ag", "Ag", "Ag", "Ag", "Ag", "Ag", "Ag", "Ag", "Ag", "Ag", "Ag", "Ag", "Ag", "Ag", "Ag", "Ag", "Ag", "Ag", "Ag", "Ag", "Ag", "Ag", "Ag", "Ag", "Ag", "Ag", "Ag", "Ag", "Ag", "Ag", "Ag", "Ag", "Ag", "Ag", "Ag", "Ag", "Ag", "Ag", "Ag", "Ag", "Ag", "Ag", "Ag", "Ag", "Ag", "Ag", "Ag", "Ag", "Ag", "Ag", "Ag", "Ag", "Ag", "Ag", "Ag", "Ag", "Ag", "Ag", "Ag"], "positions_angstrom": [[-8.842, -4.045, 5.5], [-5.305, -4.045, 5.5], [-1.768, -4.045, 5.5], [-8.842, -7.507, 5.501], [-5.305, -7.507, 5.501], [-12.379, -7.507, 5.501], [-8.842, -4.052, 7.059], [-5.305, -4.052, 7.059], [-1.768, -4.052, 7.059], [-8.842, -7.499, 7.06], [-5.305, -7.499, 7.06], [-12.379, -7.499, 7.06], [-8.842, -5.776, 7.499], [-5.305, -5.776, 7.499], [-1.768, -5.776, 7.499], [-10.611, -7.916, 7.532], [-7.074, -7.916, 7.532], [-3.537, -7.916, 7.532], [-10.611, -3.635, 7.531], [-7.074, -3.635, 7.531], [-3.537, -3.635, 7.531], [-8.842, -9.503, 7.565], [-5.305, -9.503, 7.565], [-12.38, -9.503, 7.565], [-8.842, -2.049, 7.565], [-5.305, -2.049, 7.565], [-1.768, -2.049, 7.565], [-10.611, -11.553, 7.566], [-7.074, -11.553, 7.566], [-14.148, -11.553, 7.566], [-10.611, -1.709, 8.079], [-7.074, -1.709, 8.079], [-3.537, -1.709, 8.079], [-10.611, -9.843, 8.079], [-7.074, -9.843, 8.079], [-3.537, -9.843, 8.079], [-10.611, -1.695, 9.652], [-7.074, -1.695, 9.652], [-3.537, -1.695, 9.652], [-10.611, -9.858, 9.652], [-7.074, -9.858, 9.652], [-3.537, -9.858, 9.652], [-8.843, -4.081, 9.777], [-5.306, -4.081, 9.777], [-1.769, -4.081, 9.777], [-8.843, -7.472, 9.777], [-5.306, -7.472, 9.777], [-12.38, -7.472, 9.777], [-8.847, -4.065, 11.349], [-5.314, -4.066, 11.349], [-1.77, -4.065, 11.351], [-8.836, -7.486, 11.349], [-5.306, -7.488, 11.35], [-12.379, -7.488, 11.351], [-8.844, -5.776, 11.878], [-5.311, -5.777, 11.879], [-1.77, -5.777, 11.881], [-10.604, -7.828, 11.902], [-7.069, -7.831, 11.918], [-3.538, -7.832, 11.915], [-10.614, -3.721, 11.918], [-7.085, -3.724, 11.912], [-3.546, -3.727, 11.902], [-8.828, -9.467, 11.821], [-5.305, -9.469, 11.826], [-12.375, -9.457, 11.86], [-8.853, -2.08, 11.813], [-5.323, -2.09, 11.827], [-1.776, -2.093, 11.855], [-7.077, 0.012, 11.924], [-3.538, -0.017, 11.934], [-0.003, 0.005, 11.92], [-10.618, -1.725, 12.281], [-7.094, -1.725, 12.268], [-3.558, -1.748, 12.285], [-10.593, -9.811, 12.279], [-7.064, -9.833, 12.277], [-3.536, -9.82, 12.288], [-10.594, -1.679, 13.933], [-7.137, -1.71, 13.914], [-3.601, -1.764, 13.934], [-10.538, -9.806, 13.926], [-7.05, -9.864, 13.927], [-3.562, -9.862, 13.94], [-12.491, -5.684, 15.641], [-9.618, -4.994, 15.66], [-17.362, -4.293, 15.677], [-14.497, -3.603, 15.647], [-13.334, -8.45, 15.678], [-10.494, -7.765, 15.654], [-18.238, -7.069, 15.678], [-15.368, -6.368, 15.66], [-14.262, -11.484, 15.696], [-11.445, -10.798, 15.76], [-19.186, -9.966, 15.71], [-16.206, -9.177, 15.686], [-11.652, -2.907, 15.687], [-12.288, -13.71, 15.677], [-19.933, -12.898, 15.739], [-17.084, -12.092, 15.747], [-14.142, -5.19, 17.957], [-11.28, -4.482, 17.961], [-8.414, -3.764, 17.953], [-16.139, -3.045, 17.953], [-15.035, -8.08, 17.96], [-12.162, -7.373, 17.957], [-9.291, -6.66, 17.964], [-17.019, -5.927, 17.975], [-15.912, -10.955, 17.962], [-13.059, -10.25, 17.958], [-10.177, -9.521, 17.96], [-17.909, -8.806, 17.952], [-16.813, -13.863, 17.945], [-13.94, -13.143, 17.94], [-11.077, -12.446, 17.961], [-18.81, -11.684, 17.967], [-15.818, -4.726, 20.247], [-12.944, -4.004, 20.247], [-10.07, -3.282, 20.247], [-7.196, -2.56, 20.247], [-16.702, -7.615, 20.247], [-13.828, -6.892, 20.247], [-10.954, -6.17, 20.247], [-8.08, -5.448, 20.247], [-17.586, -10.503, 20.247], [-14.712, -9.781, 20.247], [-11.838, -9.059, 20.247], [-8.965, -8.337, 20.247], [-18.47, -13.391, 20.247], [-15.597, -12.669, 20.247], [-12.723, -11.947, 20.247], [-9.849, -11.225, 20.247], [-12.575, -5.689, 22.6], [-9.702, -4.967, 22.6], [-17.439, -4.245, 22.6], [-14.565, -3.523, 22.6], [-13.46, -8.577, 22.6], [-10.586, -7.855, 22.6], [-18.323, -7.133, 22.6], [-15.449, -6.411, 22.6], [-14.344, -11.466, 22.6], [-11.47, -10.744, 22.6], [-19.207, -10.022, 22.6], [-16.334, -9.299, 22.6], [-11.691, -2.801, 22.6], [-12.354, -13.632, 22.6], [-20.092, -12.91, 22.6], [-17.218, -12.188, 22.6]]}, "notes_on_the_results": {"warnings": ["The ceramic itself would cleave for less than the work of adhesion, at 0.52 J/m²."]}, "run_times": ["search of a film's placings with PET-MAD (148 atoms): 151 s on 16 vCPUs (AMD EPYC).", "r²SCAN+rVV10 relaxation of a slab, 5 runs (64 to 148 atoms): 75 to 268 s each on 16 vCPUs (AMD EPYC, Intel Xeon).", "r²SCAN+rVV10 levels of a slab (148 atoms): 120 s on 16 vCPUs (AMD EPYC)."]}